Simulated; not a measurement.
{"formula": "HoRhSi", "space_group": "Pnma", "property": "plasma frequency and Fermi velocity", "method": {"name": "r²SCAN", "program": "Our DFT code and BoltzTraP2 26.3.1", "known_error": "In our tests on 28 metals, its plasma frequencies missed the measured ones by 13% in the median and were mostly too high, most of all in the magnets Fe and FeSn, at 1.7 and 2.6 times the measured."}, "notes": ["BoltzTraP2 interpolated the bands from 425 irreducible k-points. The sums over the Fermi surface are at 300 K, without spin–orbit coupling. The plasma frequency is Drude's, unscreened. All electrons are taken to have one mean free path λ, which isn't calculated. Correlations that make electrons heavier are left out.", "The remaining notes are on the crystal's structure and ground state.", "Ho is calculated as trivalent, with its 4f electrons held in the core, so their moment and levels are left out. Its PAW file is pslibrary's, regenerated with an added f projector that was set by agreement with VASP."], "values": {"plasma_frequency_eV": 3.04, "rms_fermi_velocity_1e5_m_per_s": 3.93, "resistivity_times_mean_free_path_1e-16_ohm_m2": 21.8, "lowest_plasma_frequency_eV": 2.6, "highest_plasma_frequency_eV": 3.61, "resistivity_times_mean_free_path_along_best_axis_1e-16_ohm_m2": 15.3, "resistivity_times_mean_free_path_along_worst_axis_1e-16_ohm_m2": 27.8}, "structure": {"cell": {"a": 6.851, "b": 4.219, "c": 7.329}, "sites": [["Ho", "4c", 0.0015, 0.25, 0.1905], ["Rh", "4c", 0.3474, 0.25, 0.9317], ["Si", "4c", 0.2038, 0.25, 0.6046]], "relaxed_in": "r²SCAN", "starting_structure": "a calculated one from the Materials Project"}, "ground_state": {"method": "r²SCAN", "program": "our DFT code", "energy_above_hull_meV_per_atom": 0, "magnetic_order_without_4f_moments": "none"}, "notes_on_the_results": {"notes": ["The plasma frequency is 3.61 eV along b, 2.83 along c and 2.60 along a, with a root mean square of 3.04. On their own k-mesh, these sums have 0.40 states per eV and atom at the Fermi level.", "The resistivity times λ is 15.3 × 10⁻¹⁶ Ω m² along b, 27.6 along a and 27.8 along c, with a harmonic mean of 21.8."]}, "run_times": {"this_property": ["Our DFT code, r²SCAN single point with band energies, 5 runs (12 atoms, 224 k-points): from 9 s (bands at 184 k-points) to 22 s (bands at 425 k-points) on 16 vCPUs (AMD EPYC), summing to 75 s.", "BoltzTraP2, band interpolation and Boltzmann transport, 3 runs (12 atoms, 8 bands): from 4 s (184 irreducible k-points) to 5 s (425 irreducible k-points) on 4 vCPUs (AMD EPYC), summing to 14 s.", "Together these used 21 vCPU-minutes."]}}